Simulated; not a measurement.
{"formula": "CaPd8Pt4", "space_group": "I4/mmm", "property": "optical response and colour of a metal", "method": {"name": "r²SCAN", "program": "dft", "known_error": "In our tests on 21 metals, its reflectance near 633 nm missed the measured one by 4 percentage points in the median, but by 19 to 28 in copper, TiN and AuAl₂, and in an earlier test by 38 in VN."}, "notes": ["The spectrum is that of independent particles, without local fields or spin–orbit coupling. The free electrons' damping isn't calculated, but taken as 0.1 eV. The transitions between bands are smeared by 0.1 eV, and their lifetimes, which would smooth peaks and dips, are left out.", "A reflectance is a flat surface's at normal incidence, and the colour is that of its mirror reflection in daylight. They and ε are means over polarisations. The film is free-standing and has that mean ε, and the sunlight is AM1.5G. The sphere is far smaller than the wavelength, and a value for a range is a mean over photon energy.", "The lowest plasmon is taken as the first energy at which ε₁ rises through zero with an ε₂ under 2, or under 5 if that zero is sharp. The strongest peak of energy loss can lie far higher."], "structure": {"cell": {"a": 9.047, "c": 5.264}, "sites": [["Ca", "2a", 0, 0, 0], ["Pd", "8i", 0.3487, 0, 0], ["Pd", "8j", 0.2804, 0.5, 0], ["Pt", "8f", 0.25, 0.25, 0.25]], "relaxed_in": "r²SCAN", "starting_structure": "a calculated one from the Alexandria database"}, "values": {"unscreened_plasma_energy_of_free_electrons_eV": 3.99, "least_unscreened_plasma_energy_over_polarisations_eV": 3.47, "polarisation_of_plasmon_and_onset": "along c", "lowest_plasmon_eV": 7.87, "interband_onset_eV": null, "reflectance_percent": {"450 nm": 60, "550 nm": 63, "633 nm": 67, "650 nm": 68}, "permittivity_at_633_nm": {"ε1": -12, "ε2": 18}, "interband_ε2": {"0.5 eV": 135, "0.75 eV": 80, "1 eV": 54, "1.25 eV": 36, "1.5 eV": 27, "2 eV": 18, "3 eV": 12, "5 eV": 5.3}, "plasmonic_quality_−ε1/ε2_at_633_nm": 0.66, "colour_CIELAB": {"L*": 84, "a*": 2, "b*": 3, "C*": 4}, "sunlight_absorbed_by_an_opaque_piece_percent": 29, "daylight_through_a_10_nm_film_percent": 24, "width_of_hyperbolic_range_eV": 0.0, "absorption_of_a_small_sphere_in_water_um2_per_um3": {"400 to 700 nm": 16, "700 to 1350 nm": 3.3}, "mean_interband_ε2_from_800_to_2500_nm": 59}, "ground_state": {"method": "r²SCAN", "program": "dft", "energy_above_hull_meV_per_atom": 48, "magnetic_order": "none"}, "notes_on_the_results": {"notes": ["The free electrons' plasma energy is 3.99 eV (3.5 across c and 4.9 along c). The plasmon is given for light polarised along c, where the crystal conducts best. With the transitions between bands, the lowest plasmon lies at 7.87 eV, where that polarisation's ε₁ rises through zero and ε₂, with the free electrons' part, is 1.6. By axis, the lowest plasmons are: 7.29 eV across c and 7.87 eV along c.", "For light polarised along c, the ε₂ of the transitions between bands is already over 1 at 0.3 eV, the lowest energy that is looked at, so no onset is given. A clear window, in which it stays under 1 just above the plasmon, is looked for only where the plasmon lies under 5 eV.", "At 633 nm, depending on the polarisation, it reflects 66% across c and 70% along c, a contrast of 4 points.", "The absorption of a small sphere of it in water has no strong, clear peak between 0.5 and 5 eV, but rises to 101 μm² per μm³ by 5 eV. The sphere's plasmon needs ε₁ near −3.5 and a small ε₂.", "From 7.30 eV to 7.87 eV, ε₁ is negative for one polarisation and positive for another. But to count as hyperbolic it has to be larger in size than ε₂ in both, and no such range is 0.05 eV wide. Within that stretch it comes nearest at 7.61 eV, where ε is 0.45 + 1.9i across c and −0.41 + 1.7i along c."]}, "run_times": {"this_property": ["r²SCAN single point with independent-particle optics (13 atoms, 320 k-points, 80-point k-mesh for the optics, 245 bands, k·p interpolation between the k-points): 4.3 min on 4 vCPUs (Intel Xeon)."]}}